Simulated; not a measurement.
{"formula": "Sr2InBi5", "space_group": "I4/mmm", "property": "relaxed structure and formation energy", "method": {"name": "r²SCAN+rVV10", "program": "our DFT code"}, "notes": ["The hull is built from a list of measured and predicted phases of these elements, in the same method. Most of those were relaxed by a learned potential and then loosely by DFT, which in a few left the potential's cell as it was.", "Without spin–orbit coupling, which lowers free atoms of Tl, Pb, Bi and Po, the cohesive energy is too high.", "A label such as Bi1 counts that element's sites, in the structure's order.", "The formation energy is relative to fcc Sr (ferromagnetic in r²SCAN+rVV10, unlike the real metal; the moments lower that metal by about 8 meV per Sr atom), fcc In and rhombohedral Bi.", "Our list of phases has no other structure of this formula, so none was compared."], "structure": {"cell": {"a": 7.166, "c": 9.699}, "sites": [["Sr", "4c", 0, 0.5, 0], ["In", "2a", 0, 0, 0], ["Bi", "2b", 0, 0, 0.5], ["Bi", "8f", 0.25, 0.25, 0.25]], "relaxed_in": "r²SCAN+rVV10", "before_relaxation": {"source": "a calculated one from the Alexandria database", "space_group": "Fmmm", "cell": {"a": 9.922, "b": 10.135, "c": 10.281}, "sites": [["Sr", "8c", 0, 0.25, 0.25], ["In", "4a", 0, 0, 0], ["Bi", "4b", 0, 0, 0.5], ["Bi", "8d", 0.25, 0, 0.25], ["Bi", "8e", 0.25, 0.25, 0]]}}, "values": {"formation_energy_eV_per_atom": -0.504, "energy_above_hull_meV_per_atom": 57, "cohesive_energy_eV_per_atom": 2.91, "band_gap_eV": 0.0, "states_at_fermi_level_per_eV_per_atom": null, "unenhanced_sommerfeld_coefficient_mJ_per_K2_per_mol_of_atoms": null, "density_g_per_cm3": 8.9, "volume_Å3_per_atom": 31.13, "magnetic_order": "none", "formation_energy_with_spin_orbit_eV_per_atom": -0.514, "band_gap_with_spin_orbit_eV": 0.0, "states_at_fermi_level_with_spin_orbit_per_eV_per_atom": 0.63, "dimensions_of_bonding": 3, "is_polar": false, "nearest_neighbours_Å": {"Bi–Bi": 3.51, "In–Bi": 3.51, "Sr–Bi": 3.51}, "neighbours": {"Sr": "10 Bi (8 at 3.51 and 2 at 3.58 Å) and 2 In at 3.58 Å [cuboctahedron]", "In": "8 Bi at 3.51 Å and 4 Sr at 3.58 Å", "Bi1": "8 Bi at 3.51 Å and 4 Sr at 3.58 Å", "Bi2": "4 Sr at 3.51 Å, 2 In at 3.51 Å and 6 Bi (2 at 3.51 and 4 at 3.58 Å) [cuboctahedron]"}, "lowest_mixture_of_other_formulas": [{"formula": "Sr5In2Bi6", "space_group": "Pbam", "share_of_atoms": 0.609, "formation_energy_eV_per_atom": -0.859, "structure_is_from": "the Materials Project"}, {"formula": "Bi", "share_of_atoms": 0.312}, {"formula": "SrIn2Bi2", "space_group": "P6_3/mmc", "share_of_atoms": 0.078, "formation_energy_eV_per_atom": -0.474, "structure_is_by_analogy": true}], "energy_above_that_mixture_meV_per_atom": 57}, "notes_on_the_results": {"notes": ["DFT reaches this structure both by itself and after a learned potential has taken the relaxation's first steps. No distortion of lower symmetry was looked for, except any that an order of spins or orbitals brings, so the crystal may be unstable against one.", "The values with spin–orbit coupling rest on a further run, with no atom moved. All the others leave it out. In our tests on six compounds, our DFT code and VASP differed by 0.01 eV per atom on average in the coupling's effect on the formation energy. The coupling's change in the states at the Fermi level is only rough, above all near a band's edge, since its tetrahedra aren't corrected for the bands' curvature.", "The crystal's relaxation began in space group Fmmm with 8 atoms in the primitive cell, and ended within 0.03 Å of the higher symmetry of space group I4/mmm.", "The relaxed crystal is itself among the listed phases, one from Alexandria.", "No moments survive from a start with parallel spins.", "No value is given for the states at the Fermi level or the Sommerfeld coefficient, since the k-mesh may be too coarse for them."], "on_the_method": {"known_error": "On compounds with a large volume per atom in our tests, it missed measured formation enthalpies by 0.06 eV per atom and volumes by 1.7% on average. Its competing phases and elements may have used any of our builds. Put on one zero, their energies agreed within 0.13 meV per atom in nine of ten, but about one magnetic run in fifty ended in another state."}}, "run_times": {"relaxation_and_ground_state": ["The learned potential PET-MAD, first guess at the structure, which DFT may not use (8 atoms): 11 s on 4 vCPUs (AMD EPYC).", "Our DFT code, r²SCAN+rVV10 single point, 4 runs (8 atoms): from 12 s (5×5×5 k-mesh, light settings) to 17 s (4×4×4 k-mesh, spin-polarised) on 4 vCPUs (AMD EPYC), summing to 62 s.", "Our DFT code, r²SCAN+rVV10 relaxation, 3 runs (8 atoms): from 11 s (144 k-points, 5 steps) to 15 s (192 k-points, 7 steps) on 16 vCPUs (AMD EPYC), summing to 40 s.", "Our DFT code, r²SCAN+rVV10 relaxation (8 atoms, 4×4×4 k-mesh, 5 steps): 13 s on 4 vCPUs (AMD EPYC).", "Our DFT code, r²SCAN+rVV10 single point with band energies (8 atoms, 6×6×6 k-mesh, bands at 171 k-points): 9 s on 16 vCPUs (AMD EPYC).", "Our DFT code, r²SCAN+rVV10 single point with density of states (8 atoms, 4×4×4 k-mesh, 8×8×8 k-mesh for the density of states): 12 s on 16 vCPUs (AMD EPYC).", "Our DFT code, r²SCAN+rVV10+SOC single point with density of states (8 atoms, 4×4×4 k-mesh, 8×8×8 k-mesh for the density of states): 23 s on 16 vCPUs (AMD EPYC).", "Together these used 28 vCPU-minutes."]}}